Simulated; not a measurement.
{"formula": "Mo5NiIr4", "space_group": "P4/mmm", "property": "orbital make-up of the electronic states", "method": {"name": "r²SCAN, with Löwdin's projections of the states", "program": "our DFT code", "known_error": "In our tests on 61 crystals, our DFT code and VASP agreed within 0.05 eV on a centre and 1 point on a share nine times in ten, but another choice of orbitals often changes a share by 10 to 60% of itself, and typically moves a centre by 0.1 eV, or by 0.3 for an early metal's d and 0.7 for a metal's p."}, "notes": ["Our DFT code projects the states on free atoms' orbitals, made orthogonal by Löwdin's method, and our own script averages over energy, so counts and shares are approximate.", "A shell's centre is the mean energy of the middle 80% of its filled states, over all its element's atoms, and its marks are the means around their 10% and 90% points. Its count includes its share of the bonds, so a formally empty shell has one too.", "Energies are from the Fermi level, and states are counted down to −12 eV, or −17 for Mo 4d. A shell may have gaps between its marks, so its centre is a mean and needn't be a level. Weight in a distant band can pull a mark far out, and the centre too.", "Densities of states are of both spins, and are converged to about 5%, except beside narrow peaks and in dips. Those at the Fermi level are averaged over about 0.1 eV, so beside a steep edge they take in its tail.", "The rest of the states lies in shells that aren't named, such as most elements' outer s, or in no orbital, as between the atoms. Most metals' empty p shells aren't projected on, so their neighbours' counts and shares take in part of that weight.", "These states are calculated without spin–orbit coupling, which would split Ir 5d."], "caution": "The crystal's structure or ground state is in some doubt; see the notes after the results.", "structure": {"cell": {"a": 2.735, "c": 19.29}, "sites": [["Mo", "1a", 0, 0, 0], ["Mo", "2g", 0, 0, 0.203], ["Mo", "2g", 0, 0, 0.4059], ["Ni", "1d", 0.5, 0.5, 0.5], ["Ir", "2h", 0.5, 0.5, 0.1016], ["Ir", "2h", 0.5, 0.5, 0.3047]], "relaxed_in": "r²SCAN", "starting_structure": "a calculated one from the Alexandria database"}, "values": {"filled_shells": {"Mo 4d": {"electrons_per_atom": 5.2, "centre_eV": -3.01, "lower_mark_eV": -5.8, "upper_mark_eV": -0.7}, "Ni 3d": {"electrons_per_atom": 8.7, "centre_eV": -2.43, "lower_mark_eV": -3.9, "upper_mark_eV": -1.0}, "Ir 5d": {"electrons_per_atom": 7.8, "centre_eV": -3.61, "lower_mark_eV": -5.9, "upper_mark_eV": -1.1}}, "states_at_the_fermi_level_per_eV_per_atom": 0.62, "mean_states_per_eV_per_atom_in_ranges_from_the_fermi_level": {"−1.5 to 0 eV": 0.92, "−0.3 to 0 eV": 0.62, "0 to 0.3 eV": 0.63, "0 to 1.5 eV": 0.77}, "shares_at_the_fermi_level_percent": {"Mo 4d": 52, "Ir 5d": 24, "Ni 3d": 13, "the rest": 10}, "states_at_the_fermi_level_per_eV_per_atom_of_its_element": {"Mo 4d": 0.65, "Ni 3d": 0.83, "Ir 5d": 0.37}}, "ground_state": {"method": "r²SCAN", "program": "our DFT code", "energy_above_hull_meV_per_atom": 55, "magnetic_order": "ferromagnetic", "kind_of_order_is_decided_in_this_method": false}, "notes_on_the_results": {"notes": ["Within 1.5 eV of the Fermi level the density of states, per eV and atom and averaged over about 0.1 eV, is highest (1.22) at the lower end of that range. Within 1.5 eV of the Fermi level it is lowest (0.61) at −0.10 eV.", "The remaining notes are on the crystal's structure and ground state.", "The magnetic order is undecided, since the lowest states are too close to rank with confidence. DFT often gives a metal weak moments that the real one lacks, so this one's may not be real."]}, "run_times": {"this_property": ["Our DFT code, r²SCAN single point with density of states (10 atoms, 507 k-points, 2,304-point k-mesh for the density of states, spin-polarised): 52 s on 16 vCPUs (AMD EPYC)."]}}